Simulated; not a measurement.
{"formula": "Li4CrF6", "space_group": "P2_1/c", "property": "band gap", "method": {"name": "HSE06, without phonons or spin–orbit coupling", "program": "dft", "known_error": "In our tests on 44 magnetic insulators of 3d metals, HSE06 missed the measured gap, mostly an edge of absorption, by 0.7 eV on average, and was usually too wide."}, "notes": ["HSE06's band edges were sought on its k-mesh, at points where the ground state's bands lie at or near their edges, and where its own levels pointed to a narrower gap. So a place that symmetry doesn't fix is usually taken from those bands, and is only rough.", "Excitations within a partly filled d shell can absorb light far below this gap.", "Coordinates of k are in the reciprocal axes of the conventional cell.", "The remaining notes are on the crystal's structure and ground state.", "r²SCAN+U can choose the wrong magnetic order, or give one to a crystal that really has none."], "caution": "The crystal's structure or ground state is in some doubt; see the notes after the results.", "values": {"band_gap_eV": 4.55, "gap_type": "indirect", "valence_top_at": "zone-boundary point k = (0, 0.5, 0)", "conduction_bottom_at": "near k = (0.28, 0.28, −0.67)", "least_direct_gap_eV": 4.59, "least_direct_gap_at": "Γ", "sizes_of_the_largest_moments_within_atomic_spheres_μB": {"Cr": 3.15}}, "structure": {"cell": {"a": 4.867, "b": 4.861, "c": 10, "beta": 115.65}, "sites": [["Li", "4e", 0.2784, 0.0463, 0.7909], ["Li", "4e", 0.3833, 0.5419, 0.8575], ["Cr", "2a", 0, 0, 0], ["F", "4e", 0.0298, 0.7123, 0.3358], ["F", "4e", 0.3108, 0.2477, 0.4814], ["F", "4e", 0.3926, 0.7656, 0.6961]], "relaxed_in": "r²SCAN+U (U = 1 eV on Cr)", "starting_structure": "a calculated one from the Materials Project"}, "ground_state": {"method": "r²SCAN+U", "program": "dft", "energy_above_hull_meV_per_atom": 67, "band_gap_eV": 2.49, "magnetic_order": "antiferromagnetic", "kind_of_order_is_decided_in_this_method": false}, "notes_on_the_results": {"notes": ["The remaining notes are on the crystal's structure and ground state.", "The crystal's relaxation moved far from the starting structure.", "The lowest calculated mixture of competing phases rests on the fitted energy of Cr, with which that metal's compounds are usually off by 0.1 eV for each of its atoms, and seldom by over 0.3. Alloys and other metal-rich compounds of Cr are left out in r²SCAN+U, and one of them might lower the mixture.", "The magnetic order is undecided, since the lowest states are too close to rank with confidence.", "The gap depends on the order: in r²SCAN+U and on the same k-points, another state, with a net moment of 4.0 μB per formula unit, has a gap that is 0.06 eV narrower."]}, "run_times": {"this_property": ["HSE06 single point with band energies (22 atoms, 36 k-points, bands at 6 k-points, spin-polarised): 57 s on 16 vCPUs (Intel Xeon)."]}}